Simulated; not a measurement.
{"formula": "In2Bi", "space_group": "Fmmm", "property": "electric field gradients and quadrupole couplings", "method": {"name": "r²SCAN+rVV10", "program": "dft", "known_error": "In our tests on 74 crystals, 83 quadrupole couplings of various elements lay typically 10% from the measured ones, and within 25% four times in five, though small ones can be far off."}, "notes": ["The gradients are for atoms at rest. Vzz is the tensor's principal value of largest size. A coupling is the size of eQVzz/h, for the isotope's tabulated quadrupole moment Q (Stone, IAEA, INDC(NDS)-0833, 2021, and for Bi arXiv:2503.19488). The gradients are calculated with harder PAW data than usual, which can change the gradients at elements other than Bi by about a tenth.", "Spin–orbit coupling is left out, which can move the gradients at and beside In and Bi. In our tests it moved some heavy elements' by next to nothing, and Bi's in Bi₂Se₃ by over half."], "caution": "Some of these results are doubtful; see the notes after them.", "structure": {"cell": {"a": 4.856, "b": 5.095, "c": 13.56}, "sites": [["In", "8i", 0, 0, 0.3292], ["Bi", "4a", 0, 0, 0]], "relaxed_in": "r²SCAN+rVV10", "starting_structure": "a calculated one from the Alexandria database"}, "values": {"sites": {"In": {"Vzz_1e21_V_per_m2": 1.46, "asymmetry": 0.59, "isotope": "115In", "quadrupole_coupling_size_MHz": 27.2, "highest_NQR_line_MHz": 4.41}, "Bi": {"Vzz_1e21_V_per_m2": -24.8, "asymmetry": 0.25, "Vzz_axis": "along c", "isotope": "209Bi", "quadrupole_coupling_size_MHz": 253, "highest_NQR_line_MHz": 41.9}}}, "ground_state": {"method": "r²SCAN+rVV10", "program": "dft", "energy_above_hull_meV_per_atom": 75, "magnetic_order": "none"}, "notes_on_the_results": {"notes": ["By Löwdin's projections, Bi's p orbital along the axis of Vzz holds 1.05 electrons, and the two across it 0.97 each on average. These counts move charge from anions to cations, so they compare only between sites with like neighbours, and to about 0.03 electron. In our tests an imbalance of under 0.2 electron followed the gradient poorly.", "At In, a coarser mesh of k-points may change the gradient by up to a quarter, or by 0.04 × 10²¹ V/m² where it is small.", "The remaining notes are on the crystal's structure and ground state.", "The crystal's relaxation moved far from the starting structure.", "Another structure of this formula, one from the Materials Project in space group P6_3/mmc, lies 27 meV per atom below the crystal."]}, "run_times": {"this_property": ["r²SCAN+rVV10 single point with electric field gradients, 2 runs (3 atoms, 800 eV cutoff): 22 s (12,500 k-points) and 47 s (4,608 k-points) on 16 vCPUs.", "r²SCAN+rVV10 single point (3 atoms, 2,560 k-points): 38 s on 4 vCPUs (Intel Xeon).", "Together these used 21 vCPU-minutes."]}}